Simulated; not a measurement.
{"material": "amorphous Al₀.₆Mg₀.₄O₁.₃ on 4H-SiC", "family": "amorphous insulators on GaN and silicon carbide", "design": {"channel": "4H-SiC", "host": "Al", "guest": "Mg", "share": 0.4, "nitrogen": 0}, "what": "one periodic stack of amorphous Al₀.₆Mg₀.₄O₁.₃ and 4H-SiC(0001), with two interfaces", "formula": "Al30Mg20C120H24O77Si120", "method": "Quenched from the melt with the learned potential PET-MAD, and partly relaxed in r²SCAN with the channel's inner planes held. The barriers use this stack's line-up, HSE06 edges for the channel, and dielectric-dependent PBE0 edges for the vibrating glass. The channel is two mirrored halves, whose backs are capped with hydrogen and face each other across a gap.", "check_against_measurements": {"summary": "Barriers for holes were compared with 18 photoemission values from three groups, mostly of simple oxides on GaN. A change of insulator within one group's values was 0.63 eV off, against 1.03 eV for predicting no change, but among the metal oxides alone it was hardly better than predicting no change. Barriers for electrons failed the same check (1.6 eV off, no better than no change), and oxynitrides, the interface's own dipole and the other properties are unchecked.", "properties": {"barrier for holes": {"bar": "missed, with an error in a change of 0.63 eV, where 0.5 was allowed and predicting no change gives 1.03", "least_change_taken_as_resolved": "0.65 eV"}}, "failed": {"barrier for electrons": "an error in a change of 1.63 eV, against a bar of 0.50 and 1.60 for predicting no change"}}, "known_limit": "Against 12 measured cases on GaN and SiC, ten of this method's conduction edges were within about 0.8 eV, as often high as low. MgO's was about 3 eV too low, and that of an oxide of Al and Ti 1.5 eV too high. So a change in the barrier for electrons between insulators was no better than predicting none.", "caveats": ["By our own rule, a cell is partly crystallised if its cations' strongest Bragg peak is over half a perfect crystal's. Glassy ones have 0.15 to 0.4 of it, and some lie between.", "The hybrid's gaps of these glasses can miss those of real films by about 2 eV either way. Silica's is 9.9 eV against a measured 8.9 (Afanas'ev and Stesmans, 2000), and MgO's barriers on GaN are 2.3 eV for holes and 0.1 for electrons, against a measured 1.2 and 2.8 (Supardan and colleagues, 2019)."], "against_photoemission": "This very pair wasn't compared. In the check's Al₂O₃ on 4H-SiC, the insulator's conduction edge over the channel's valence edge is 0.82 eV below one group's measured value, and the barrier for holes is 0.71 eV above one group's measured value. This design may miss by another amount.", "quench_ps": 14.1, "partly_crystallised": false, "strongest_bragg_peak_of_the_cations": 0.185, "barriers_ev": {"electrons": 0.888, "holes": 2.834}, "r2scan_gap_at_one_k_point_ev": 2.542, "largest_force_left_ev_angstrom": 0.119, "structure_from_learned_potential": {"lattice_angstrom": [[9.228, 5.328, 0.0], [-9.228, 5.328, 0.0], [0.0, 0.0, 44.615]], "sites_fractional": [["Si", 0.9988, 0.4989, 0.6145], ["Si", 0.1726, 0.836, 0.6139], ["Si", 0.0083, 0.0022, 0.6148], ["Si", 0.1714, 0.3342, 0.6143], ["Si", 0.335, 0.6722, 0.615], ["Si", 0.3389, 0.1696, 0.6126], ["Si", 0.5003, 0.5005, 0.615], ["Si", 0.6698, 0.8375, 0.6146], ["Si", 0.5052, 0.0028, 0.6113], ["Si", 0.6699, 0.3339, 0.6131], ["Si", 0.8343, 0.6678, 0.6152], ["Si", 0.836, 0.1677, 0.6137], ["C", 0.1667, 0.6664, 0.6006], ["C", 0.3372, 0.0022, 0.5993], ["C", 0.1716, 0.1691, 0.5997], ["C", 0.3352, 0.5039, 0.601], ["C", 0.5022, 0.8343, 0.5998], ["C", 0.5039, 0.3365, 0.5999], ["C", 0.6675, 0.6686, 0.6013], ["C", 0.8388, 0.002, 0.601], ["C", 0.6713, 0.1683, 0.5989], ["C", 0.8351, 0.5017, 0.6003], ["C", 0.0035, 0.8337, 0.6009], ["C", 0.003, 0.334, 0.6008], ["Si", 0.1663, 0.6663, 0.5579], ["Si", 0.3336, 0.0003, 0.5571], ["Si", 0.1673, 0.1671, 0.5576], ["Si", 0.3336, 0.5009, 0.5581], ["Si", 0.5001, 0.8328, 0.5575], ["Si", 0.5007, 0.3342, 0.5575], ["Si", 0.6666, 0.6669, 0.5583], ["Si", 0.8344, 0.0003, 0.558], ["Si", 0.6676, 0.167, 0.557], ["Si", 0.8337, 0.5006, 0.5578], ["Si", 0.0004, 0.8332, 0.5581], ["Si", 0.0005, 0.3334, 0.5579], ["C", 0.1667, 0.5, 0.5438], ["C", 0.3333, 0.8333, 0.5438], ["C", 0.1667, 1.0, 0.5438], ["C", 0.3333, 0.3333, 0.5438], ["C", 0.5, 0.6667, 0.5438], ["C", 0.5, 0.1667, 0.5438], ["C", 0.6667, 0.5, 0.5438], ["C", 0.8333, 0.8333, 0.5438], ["C", 0.6667, 1.0, 0.5438], ["C", 0.8333, 0.3333, 0.5438], ["C", 0.0, 0.6667, 0.5438], ["C", 0.0, 0.1667, 0.5438], ["Si", 0.1667, 0.5, 0.5014], ["Si", 0.3333, 0.8333, 0.5014], ["Si", 0.1667, 1.0, 0.5014], ["Si", 0.3333, 0.3333, 0.5014], ["Si", 0.5, 0.6667, 0.5014], ["Si", 0.5, 0.1667, 0.5014], ["Si", 0.6667, 0.5, 0.5014], ["Si", 0.8333, 0.8333, 0.5014], ["Si", 0.6667, 1.0, 0.5014], ["Si", 0.8333, 0.3333, 0.5014], ["Si", 0.0, 0.6667, 0.5014], ["Si", 0.0, 0.1667, 0.5014], ["C", 0.1667, 0.6667, 0.4872], ["C", 0.3333, 0.0, 0.4872], ["C", 0.1667, 0.1667, 0.4872], ["C", 0.3333, 0.5, 0.4872], ["C", 0.5, 0.8333, 0.4872], ["C", 0.5, 0.3333, 0.4872], ["C", 0.6667, 0.6667, 0.4872], ["C", 0.8333, 0.0, 0.4872], ["C", 0.6667, 0.1667, 0.4872], ["C", 0.8333, 0.5, 0.4872], ["C", 0.0, 0.8333, 0.4872], ["C", 0.0, 0.3333, 0.4872], ["Si", 0.1667, 0.6667, 0.4449], ["Si", 0.3333, 0.0, 0.4449], ["Si", 0.1667, 0.1667, 0.4449], ["Si", 0.3333, 0.5, 0.4449], ["Si", 0.5, 0.8333, 0.4449], ["Si", 0.5, 0.3333, 0.4449], ["Si", 0.6667, 0.6667, 0.4449], ["Si", 0.8333, 0.0, 0.4449], ["Si", 0.6667, 0.1667, 0.4449], ["Si", 0.8333, 0.5, 0.4449], ["Si", 0.0, 0.8333, 0.4449], ["Si", 0.0, 0.3333, 0.4449], ["C", 1.0, 0.5, 0.4309], ["C", 0.1667, 0.8333, 0.4309], ["C", 0.0, 0.0, 0.4309], ["C", 0.1667, 0.3333, 0.4309], ["C", 0.3333, 0.6667, 0.4309], ["C", 0.3333, 0.1667, 0.4309], ["C", 0.5, 0.5, 0.4309], ["C", 0.6667, 0.8333, 0.4309], ["C", 0.5, 1.0, 0.4309], ["C", 0.6667, 0.3333, 0.4309], ["C", 0.8333, 0.6667, 0.4309], ["C", 0.8333, 0.1667, 0.4309], ["Si", 1.0, 0.5, 0.3885], ["Si", 0.1667, 0.8333, 0.3885], ["Si", 0.0, 0.0, 0.3885], ["Si", 0.1667, 0.3333, 0.3885], ["Si", 0.3333, 0.6667, 0.3885], ["Si", 0.3333, 0.1667, 0.3885], ["Si", 0.5, 0.5, 0.3885], ["Si", 0.6667, 0.8333, 0.3885], ["Si", 0.5, 1.0, 0.3885], ["Si", 0.6667, 0.3333, 0.3885], ["Si", 0.8333, 0.6667, 0.3885], ["Si", 0.8333, 0.1667, 0.3885], ["C", 0.1667, 0.6667, 0.3744], ["C", 0.3333, 0.0, 0.3744], ["C", 0.1667, 0.1667, 0.3744], ["C", 0.3333, 0.5, 0.3744], ["C", 0.5, 0.8333, 0.3744], ["C", 0.5, 0.3333, 0.3744], ["C", 0.6667, 0.6667, 0.3744], ["C", 0.8333, 0.0, 0.3744], ["C", 0.6667, 0.1667, 0.3744], ["C", 0.8333, 0.5, 0.3744], ["C", 0.0, 0.8333, 0.3744], ["C", 0.0, 0.3333, 0.3744], ["H", 0.1667, 0.6667, 0.3504], ["H", 0.3333, 0.0, 0.3504], ["H", 0.1667, 0.1667, 0.3504], ["H", 0.3333, 0.5, 0.3504], ["H", 0.5, 0.8333, 0.3504], ["H", 0.5, 0.3333, 0.3504], ["H", 0.6667, 0.6667, 0.3504], ["H", 0.8333, 0.0, 0.3504], ["H", 0.6667, 0.1667, 0.3504], ["H", 0.8333, 0.5, 0.3504], ["H", 0.0, 0.8333, 0.3504], ["H", 0.0, 0.3333, 0.3504], ["Si", 0.0028, 0.5098, 0.0013], ["Si", 0.1704, 0.8383, 0.9993], ["Si", 0.9989, 0.999, 0.9988], ["Si", 0.1621, 0.3339, 0.9988], ["Si", 0.3389, 0.672, 0.9995], ["Si", 0.3349, 0.1713, 0.0006], ["Si", 0.4995, 0.5023, 0.9994], ["Si", 0.6674, 0.8439, 0.9977], ["Si", 0.5052, 0.0054, 0.0002], ["Si", 0.67, 0.3388, 0.0007], ["Si", 0.8344, 0.6701, 1.0], ["Si", 0.8338, 0.1722, 0.0015], ["C", 0.1721, 0.6728, 0.014], ["C", 0.3367, 0.0052, 0.0135], ["C", 0.1652, 0.1687, 0.0128], ["C", 0.3311, 0.4991, 0.013], ["C", 0.5025, 0.8383, 0.0143], ["C", 0.502, 0.3376, 0.0142], ["C", 0.6664, 0.6724, 0.0119], ["C", 0.8354, 0.0044, 0.0136], ["C", 0.6686, 0.172, 0.015], ["C", 0.8336, 0.5051, 0.015], ["C", 0.0012, 0.8351, 0.0138], ["C", 0.0017, 0.339, 0.0137], ["Si", 0.168, 0.6682, 0.0563], ["Si", 0.3339, 0.0007, 0.0562], ["Si", 0.1661, 0.167, 0.0561], ["Si", 0.3325, 0.4993, 0.0561], ["Si", 0.5006, 0.8342, 0.0563], ["Si", 0.5005, 0.3341, 0.0566], ["Si", 0.6665, 0.6679, 0.0557], ["Si", 0.8333, 0.0001, 0.0561], ["Si", 0.6667, 0.1673, 0.0569], ["Si", 0.8332, 0.5011, 0.0569], ["Si", 0.0001, 0.8334, 0.0562], ["Si", 0.0008, 0.3343, 0.0565], ["C", 0.1667, 0.5, 0.0704], ["C", 0.3333, 0.8333, 0.0704], ["C", 0.1667, 1.0, 0.0704], ["C", 0.3333, 0.3333, 0.0704], ["C", 0.5, 0.6667, 0.0704], ["C", 0.5, 0.1667, 0.0704], ["C", 0.6667, 0.5, 0.0704], ["C", 0.8333, 0.8333, 0.0704], ["C", 0.6667, 1.0, 0.0704], ["C", 0.8333, 0.3333, 0.0704], ["C", 0.0, 0.6667, 0.0704], ["C", 0.0, 0.1667, 0.0704], ["Si", 0.1667, 0.5, 0.1129], ["Si", 0.3333, 0.8333, 0.1129], ["Si", 0.1667, 1.0, 0.1129], ["Si", 0.3333, 0.3333, 0.1129], ["Si", 0.5, 0.6667, 0.1129], ["Si", 0.5, 0.1667, 0.1129], ["Si", 0.6667, 0.5, 0.1129], ["Si", 0.8333, 0.8333, 0.1129], ["Si", 0.6667, 1.0, 0.1129], ["Si", 0.8333, 0.3333, 0.1129], ["Si", 0.0, 0.6667, 0.1129], ["Si", 0.0, 0.1667, 0.1129], ["C", 0.1667, 0.6667, 0.127], ["C", 0.3333, 0.0, 0.127], ["C", 0.1667, 0.1667, 0.127], ["C", 0.3333, 0.5, 0.127], ["C", 0.5, 0.8333, 0.127], ["C", 0.5, 0.3333, 0.127], ["C", 0.6667, 0.6667, 0.127], ["C", 0.8333, 0.0, 0.127], ["C", 0.6667, 0.1667, 0.127], ["C", 0.8333, 0.5, 0.127], ["C", 0.0, 0.8333, 0.127], ["C", 0.0, 0.3333, 0.127], ["Si", 0.1667, 0.6667, 0.1693], ["Si", 0.3333, 0.0, 0.1693], ["Si", 0.1667, 0.1667, 0.1693], ["Si", 0.3333, 0.5, 0.1693], ["Si", 0.5, 0.8333, 0.1693], ["Si", 0.5, 0.3333, 0.1693], ["Si", 0.6667, 0.6667, 0.1693], ["Si", 0.8333, 0.0, 0.1693], ["Si", 0.6667, 0.1667, 0.1693], ["Si", 0.8333, 0.5, 0.1693], ["Si", 0.0, 0.8333, 0.1693], ["Si", 0.0, 0.3333, 0.1693], ["C", 1.0, 0.5, 0.1833], ["C", 0.1667, 0.8333, 0.1833], ["C", 0.0, 0.0, 0.1833], ["C", 0.1667, 0.3333, 0.1833], ["C", 0.3333, 0.6667, 0.1833], ["C", 0.3333, 0.1667, 0.1833], ["C", 0.5, 0.5, 0.1833], ["C", 0.6667, 0.8333, 0.1833], ["C", 0.5, 1.0, 0.1833], ["C", 0.6667, 0.3333, 0.1833], ["C", 0.8333, 0.6667, 0.1833], ["C", 0.8333, 0.1667, 0.1833], ["Si", 1.0, 0.5, 0.2257], ["Si", 0.1667, 0.8333, 0.2257], ["Si", 0.0, 0.0, 0.2257], ["Si", 0.1667, 0.3333, 0.2257], ["Si", 0.3333, 0.6667, 0.2257], ["Si", 0.3333, 0.1667, 0.2257], ["Si", 0.5, 0.5, 0.2257], ["Si", 0.6667, 0.8333, 0.2257], ["Si", 0.5, 1.0, 0.2257], ["Si", 0.6667, 0.3333, 0.2257], ["Si", 0.8333, 0.6667, 0.2257], ["Si", 0.8333, 0.1667, 0.2257], ["C", 0.1667, 0.6667, 0.2399], ["C", 0.3333, 0.0, 0.2399], ["C", 0.1667, 0.1667, 0.2399], ["C", 0.3333, 0.5, 0.2399], ["C", 0.5, 0.8333, 0.2399], ["C", 0.5, 0.3333, 0.2399], ["C", 0.6667, 0.6667, 0.2399], ["C", 0.8333, 0.0, 0.2399], ["C", 0.6667, 0.1667, 0.2399], ["C", 0.8333, 0.5, 0.2399], ["C", 0.0, 0.8333, 0.2399], ["C", 0.0, 0.3333, 0.2399], ["H", 0.1667, 0.6667, 0.2639], ["H", 0.3333, 0.0, 0.2639], ["H", 0.1667, 0.1667, 0.2639], ["H", 0.3333, 0.5, 0.2639], ["H", 0.5, 0.8333, 0.2639], ["H", 0.5, 0.3333, 0.2639], ["H", 0.6667, 0.6667, 0.2639], ["H", 0.8333, 0.0, 0.2639], ["H", 0.6667, 0.1667, 0.2639], ["H", 0.8333, 0.5, 0.2639], ["H", 0.0, 0.8333, 0.2639], ["H", 0.0, 0.3333, 0.2639], ["O", 0.7834, 0.8535, 0.7514], ["O", 0.5036, 0.7002, 0.7451], ["O", 0.3422, 0.1896, 0.9636], ["Mg", 0.1005, 0.3346, 0.7782], ["O", 0.6393, 0.1639, 0.9134], ["O", 0.3544, 0.0098, 0.9118], ["Al", 0.3774, 0.8797, 0.8279], ["Mg", 0.097, 0.2689, 0.8548], ["O", 0.5125, 0.0049, 0.6488], ["Al", 0.6487, 0.8841, 0.7277], ["Al", 0.5454, 0.1855, 0.8273], ["O", 0.7999, 0.0106, 0.7018], ["Al", 0.967, 0.261, 0.9359], ["O", 0.2099, 0.5231, 0.7532], ["O", 0.6449, 0.405, 0.7521], ["O", 0.8238, 0.4685, 0.7], ["Al", 0.3289, 0.3324, 0.946], ["O", 0.9346, 0.3908, 0.9172], ["O", 0.3571, 0.0099, 0.6921], ["O", 0.9931, 0.9835, 0.9623], ["Al", 0.6554, 0.0299, 0.7899], ["O", 0.0421, 0.8013, 0.912], ["O", 0.9276, 0.9038, 0.8067], ["Al", 0.4813, 0.3291, 0.7735], ["O", 0.6592, 0.1699, 0.6938], ["O", 0.198, 0.1666, 0.6958], ["O", 0.2516, 0.7118, 0.9143], ["O", 0.9693, 0.0668, 0.8625], ["O", 0.4867, 0.489, 0.9622], ["Al", 0.6543, 0.6686, 0.7552], ["O", 0.1712, 0.8482, 0.9633], ["Mg", 0.1104, 0.5443, 0.8929], ["O", 0.9934, 0.5176, 0.9655], ["O", 0.3508, 0.3713, 0.7576], ["O", 0.2238, 0.7756, 0.8005], ["Al", 0.8286, 0.3309, 0.6765], ["Mg", 0.6377, 0.6063, 0.9286], ["Mg", 0.1805, 0.5055, 0.6746], ["O", 0.3216, 0.4697, 0.6992], ["O", 0.4993, 0.3202, 0.695], ["O", 0.669, 0.8489, 0.6515], ["Al", 0.5013, 0.0171, 0.893], ["O", 0.0768, 0.369, 0.8206], ["Al", 0.674, 0.0097, 0.6742], ["Al", 0.6785, 0.0264, 0.9401], ["O", 0.1956, 0.8499, 0.6508], ["O", 0.6689, 0.8669, 0.9614], ["O", 0.5076, 0.8716, 0.8022], ["Al", 0.8422, 0.4806, 0.9439], ["O", 0.3351, 0.8825, 0.7494], ["Mg", 0.6632, 0.6726, 0.6721], ["O", 0.1794, 0.3335, 0.6513], ["Al", 0.3668, 0.8592, 0.6727], ["O", 0.6785, 0.3483, 0.9636], ["Al", 0.5795, 0.52, 0.8265], ["Al", 0.347, 0.3393, 0.6777], ["O", 0.7451, 0.5948, 0.8467], ["Al", 0.8289, 0.9573, 0.8898], ["Mg", 0.8722, 0.1639, 0.7341], ["Al", 0.9602, 0.9549, 0.7698], ["Mg", 0.492, 0.0535, 0.7301], ["O", 0.4924, 0.4936, 0.6518], ["Al", 0.3585, 0.5164, 0.7365], ["O", 0.3698, 0.0392, 0.8135], ["Al", 0.2132, 0.8466, 0.9252], ["O", 0.3582, 0.6738, 0.964], ["Mg", 0.8808, 0.6798, 0.8847], ["O", 0.6697, 0.3145, 0.6495], ["Al", 0.1728, 0.9992, 0.6764], ["Mg", 0.0096, 0.1556, 0.6782], ["Mg", 0.7863, 0.3825, 0.7731], ["Mg", 0.7614, 0.338, 0.8922], ["Al", 0.3679, 0.4596, 0.8869], ["O", 0.8314, 0.1785, 0.9645], ["O", 0.0302, 0.1416, 0.757], ["O", 0.0338, 0.0142, 0.651], ["Mg", 0.8604, 0.28, 0.8201], ["O", 0.4538, 0.5229, 0.8515], ["O", 0.473, 0.6252, 0.9068], ["O", 0.5498, 0.8963, 0.911], ["O", 0.5184, 0.3351, 0.8139], ["Mg", 0.5036, 0.7313, 0.8628], ["O", 0.9878, 0.3293, 0.6988], ["Al", 0.9425, 0.8328, 0.9395], ["O", 0.3273, 0.6897, 0.6521], ["O", 0.9308, 0.3489, 0.7553], ["Mg", 0.4929, 0.1677, 0.9407], ["O", 0.5114, 0.0334, 0.8541], ["O", 0.9094, 0.4896, 0.8059], ["O", 0.7588, 0.5091, 0.9119], ["O", 0.6019, 0.5823, 0.7892], ["O", 0.153, 0.3197, 0.9588], ["O", 0.1831, 0.4073, 0.886], ["O", 0.35, 0.1722, 0.6498], ["O", 0.3922, 0.1469, 0.7587], ["Mg", 0.1252, 0.5998, 0.8266], ["Mg", 0.1536, 0.8177, 0.7284], ["Al", 0.0513, 0.4721, 0.7283], ["O", 0.7103, 0.8689, 0.8585], ["Al", 0.5101, 0.1808, 0.6732], ["O", 0.1266, 0.6323, 0.7063], ["O", 0.8096, 0.804, 0.9106], ["O", 0.1168, 0.9397, 0.7599], ["O", 0.3815, 0.335, 0.9097], ["O", 0.8351, 0.6656, 0.9618], ["Al", 0.8513, 0.966, 0.8317], ["Al", 0.2787, 0.9616, 0.7793], ["Al", 0.4142, 0.7288, 0.9277], ["O", 0.9853, 0.5749, 0.8634], ["O", 0.8535, 0.0907, 0.9162], ["O", 0.5269, 0.022, 0.9638], ["O", 0.814, 0.0821, 0.8103], ["O", 0.0506, 0.8503, 0.6978], ["O", 0.6618, 0.0303, 0.7501], ["O", 0.66, 0.6133, 0.7159], ["Al", 0.8354, 0.5026, 0.839], ["O", 0.7242, 0.3143, 0.8492], ["O", 0.5187, 0.878, 0.6977], ["Mg", 0.3566, 0.7402, 0.7722], ["O", 0.9878, 0.4868, 0.6517], ["Al", 0.6597, 0.447, 0.7139], ["Mg", 0.9747, 0.6579, 0.6795], ["Mg", 0.2204, 0.1577, 0.7404], ["O", 0.8282, 0.1659, 0.6514], ["O", 0.3209, 0.7241, 0.8509], ["O", 0.6627, 0.1981, 0.7963], ["O", 0.8269, 0.6651, 0.6516]]}, "structure_after_r2scan": {"lattice_angstrom": [[9.228, 5.328, 0.0], [-9.228, 5.328, 0.0], [0.0, 0.0, 44.615]], "sites_fractional": [["Si", 0.9954, 0.4952, 0.6148], ["Si", 0.1693, 0.8328, 0.6139], ["Si", 0.0048, 0.9985, 0.6149], ["Si", 0.168, 0.3304, 0.6145], ["Si", 0.3313, 0.6683, 0.6152], ["Si", 0.3356, 0.1664, 0.6128], ["Si", 0.4969, 0.4968, 0.6154], ["Si", 0.6665, 0.8339, 0.6149], ["Si", 0.5018, 0.9995, 0.6114], ["Si", 0.6665, 0.3302, 0.6134], ["Si", 0.8309, 0.6642, 0.6155], ["Si", 0.8324, 0.1638, 0.6139], ["C", 0.1636, 0.6632, 0.6007], ["C", 0.3345, 0.9994, 0.5993], ["C", 0.1686, 0.1659, 0.5998], ["C", 0.3323, 0.5007, 0.6012], ["C", 0.4992, 0.8312, 0.5999], ["C", 0.5012, 0.3334, 0.6], ["C", 0.6646, 0.6654, 0.6014], ["C", 0.8357, 0.9987, 0.601], ["C", 0.6682, 0.1652, 0.599], ["C", 0.832, 0.4983, 0.6005], ["C", 0.0003, 0.8304, 0.6009], ["C", 0.9999, 0.3307, 0.601], ["Si", 0.1657, 0.6657, 0.5581], ["Si", 0.3333, 0.9999, 0.5573], ["Si", 0.167, 0.1667, 0.5577], ["Si", 0.3332, 0.5005, 0.5583], ["Si", 0.4997, 0.8323, 0.5577], ["Si", 0.5004, 0.3338, 0.5578], ["Si", 0.6661, 0.6664, 0.5585], ["Si", 0.834, 0.9998, 0.5582], ["Si", 0.6673, 0.1665, 0.5572], ["Si", 0.8332, 0.5, 0.5581], ["Si", 1.0, 0.8326, 0.5583], ["Si", 0.0001, 0.3329, 0.5581], ["C", 0.1667, 0.5, 0.5438], ["C", 0.3333, 0.8333, 0.5438], ["C", 0.1667, 1.0, 0.5438], ["C", 0.3333, 0.3333, 0.5438], ["C", 0.5, 0.6667, 0.5438], ["C", 0.5, 0.1667, 0.5438], ["C", 0.6667, 0.5, 0.5438], ["C", 0.8333, 0.8333, 0.5438], ["C", 0.6667, 1.0, 0.5438], ["C", 0.8333, 0.3333, 0.5438], ["C", 0.0, 0.6667, 0.5438], ["C", 0.0, 0.1667, 0.5438], ["Si", 0.1667, 0.5, 0.5014], ["Si", 0.3333, 0.8333, 0.5014], ["Si", 0.1667, 1.0, 0.5014], ["Si", 0.3333, 0.3333, 0.5014], ["Si", 0.5, 0.6667, 0.5014], ["Si", 0.5, 0.1667, 0.5014], ["Si", 0.6667, 0.5, 0.5014], ["Si", 0.8333, 0.8333, 0.5014], ["Si", 0.6667, 1.0, 0.5014], ["Si", 0.8333, 0.3333, 0.5014], ["Si", 0.0, 0.6667, 0.5014], ["Si", 0.0, 0.1667, 0.5014], ["C", 0.1667, 0.6667, 0.4872], ["C", 0.3333, 0.0, 0.4872], ["C", 0.1667, 0.1667, 0.4872], ["C", 0.3333, 0.5, 0.4872], ["C", 0.5, 0.8333, 0.4872], ["C", 0.5, 0.3333, 0.4872], ["C", 0.6667, 0.6667, 0.4872], ["C", 0.8333, 0.0, 0.4872], ["C", 0.6667, 0.1667, 0.4872], ["C", 0.8333, 0.5, 0.4872], ["C", 0.0, 0.8333, 0.4872], ["C", 0.0, 0.3333, 0.4872], ["Si", 0.1667, 0.6667, 0.4449], ["Si", 0.3333, 0.0, 0.4449], ["Si", 0.1667, 0.1667, 0.4449], ["Si", 0.3333, 0.5, 0.4449], ["Si", 0.5, 0.8333, 0.4449], ["Si", 0.5, 0.3333, 0.4449], ["Si", 0.6667, 0.6667, 0.4449], ["Si", 0.8333, 0.0, 0.4449], ["Si", 0.6667, 0.1667, 0.4449], ["Si", 0.8333, 0.5, 0.4449], ["Si", 0.0, 0.8333, 0.4449], ["Si", 0.0, 0.3333, 0.4449], ["C", 1.0, 0.5, 0.4309], ["C", 0.1667, 0.8333, 0.4309], ["C", 0.0, 0.0, 0.4309], ["C", 0.1667, 0.3333, 0.4309], ["C", 0.3333, 0.6667, 0.4309], ["C", 0.3333, 0.1667, 0.4309], ["C", 0.5, 0.5, 0.4309], ["C", 0.6667, 0.8333, 0.4309], ["C", 0.5, 1.0, 0.4309], ["C", 0.6667, 0.3333, 0.4309], ["C", 0.8333, 0.6667, 0.4309], ["C", 0.8333, 0.1667, 0.4309], ["Si", 1.0, 0.5, 0.3885], ["Si", 0.1667, 0.8333, 0.3885], ["Si", 0.0, 0.0, 0.3885], ["Si", 0.1667, 0.3333, 0.3885], ["Si", 0.3333, 0.6667, 0.3885], ["Si", 0.3333, 0.1667, 0.3885], ["Si", 0.5, 0.5, 0.3885], ["Si", 0.6667, 0.8333, 0.3885], ["Si", 0.5, 1.0, 0.3885], ["Si", 0.6667, 0.3333, 0.3885], ["Si", 0.8333, 0.6667, 0.3885], ["Si", 0.8333, 0.1667, 0.3885], ["C", 0.1667, 0.6667, 0.3744], ["C", 0.3333, 0.0, 0.3744], ["C", 0.1667, 0.1667, 0.3744], ["C", 0.3333, 0.5, 0.3744], ["C", 0.5, 0.8333, 0.3744], ["C", 0.5, 0.3333, 0.3744], ["C", 0.6667, 0.6667, 0.3744], ["C", 0.8333, 0.0, 0.3744], ["C", 0.6667, 0.1667, 0.3744], ["C", 0.8333, 0.5, 0.3744], ["C", 0.0, 0.8333, 0.3744], ["C", 0.0, 0.3333, 0.3744], ["H", 0.1667, 0.6667, 0.3504], ["H", 0.3333, 0.0, 0.3504], ["H", 0.1667, 0.1667, 0.3504], ["H", 0.3333, 0.5, 0.3504], ["H", 0.5, 0.8333, 0.3504], ["H", 0.5, 0.3333, 0.3504], ["H", 0.6667, 0.6667, 0.3504], ["H", 0.8333, 0.0, 0.3504], ["H", 0.6667, 0.1667, 0.3504], ["H", 0.8333, 0.5, 0.3504], ["H", 0.0, 0.8333, 0.3504], ["H", 0.0, 0.3333, 0.3504], ["Si", 0.0008, 0.5069, 0.001], ["Si", 0.1689, 0.835, 0.9993], ["Si", 0.9969, 0.9955, 0.9987], ["Si", 0.1604, 0.3309, 0.9989], ["Si", 0.3371, 0.669, 0.9994], ["Si", 0.3329, 0.168, 0.0009], ["Si", 0.4977, 0.4994, 0.9995], ["Si", 0.6661, 0.8409, 0.9981], ["Si", 0.5032, 0.0023, 0.0006], ["Si", 0.668, 0.3354, 0.0009], ["Si", 0.8326, 0.6669, 0.0002], ["Si", 0.8321, 0.169, 0.0015], ["C", 0.1703, 0.6696, 0.0139], ["C", 0.3348, 0.0024, 0.0137], ["C", 0.1633, 0.1656, 0.0129], ["C", 0.3297, 0.4969, 0.0131], ["C", 0.5005, 0.8352, 0.0145], ["C", 0.5003, 0.3349, 0.0143], ["C", 0.6649, 0.6695, 0.012], ["C", 0.8346, 0.0022, 0.0138], ["C", 0.6673, 0.1692, 0.0151], ["C", 0.8321, 0.5023, 0.015], ["C", 0.9998, 0.8323, 0.0139], ["C", 0.0, 0.3365, 0.0135], ["Si", 0.1677, 0.6676, 0.0561], ["Si", 0.3337, 0.0002, 0.0562], ["Si", 0.1657, 0.1665, 0.056], ["Si", 0.3321, 0.4988, 0.0559], ["Si", 0.5002, 0.8338, 0.0563], ["Si", 0.5003, 0.3338, 0.0565], ["Si", 0.6662, 0.6674, 0.0556], ["Si", 0.8333, 0.9999, 0.0561], ["Si", 0.6666, 0.167, 0.0568], ["Si", 0.8329, 0.5006, 0.0568], ["Si", 0.9998, 0.8329, 0.0561], ["Si", 0.0006, 0.3339, 0.0563], ["C", 0.1667, 0.5, 0.0704], ["C", 0.3333, 0.8333, 0.0704], ["C", 0.1667, 1.0, 0.0704], ["C", 0.3333, 0.3333, 0.0704], ["C", 0.5, 0.6667, 0.0704], ["C", 0.5, 0.1667, 0.0704], ["C", 0.6667, 0.5, 0.0704], ["C", 0.8333, 0.8333, 0.0704], ["C", 0.6667, 1.0, 0.0704], ["C", 0.8333, 0.3333, 0.0704], ["C", 0.0, 0.6667, 0.0704], ["C", 0.0, 0.1667, 0.0704], ["Si", 0.1667, 0.5, 0.1129], ["Si", 0.3333, 0.8333, 0.1129], ["Si", 0.1667, 1.0, 0.1129], ["Si", 0.3333, 0.3333, 0.1129], ["Si", 0.5, 0.6667, 0.1129], ["Si", 0.5, 0.1667, 0.1129], ["Si", 0.6667, 0.5, 0.1129], ["Si", 0.8333, 0.8333, 0.1129], ["Si", 0.6667, 1.0, 0.1129], ["Si", 0.8333, 0.3333, 0.1129], ["Si", 0.0, 0.6667, 0.1129], ["Si", 0.0, 0.1667, 0.1129], ["C", 0.1667, 0.6667, 0.127], ["C", 0.3333, 0.0, 0.127], ["C", 0.1667, 0.1667, 0.127], ["C", 0.3333, 0.5, 0.127], ["C", 0.5, 0.8333, 0.127], ["C", 0.5, 0.3333, 0.127], ["C", 0.6667, 0.6667, 0.127], ["C", 0.8333, 0.0, 0.127], ["C", 0.6667, 0.1667, 0.127], ["C", 0.8333, 0.5, 0.127], ["C", 0.0, 0.8333, 0.127], ["C", 0.0, 0.3333, 0.127], ["Si", 0.1667, 0.6667, 0.1693], ["Si", 0.3333, 0.0, 0.1693], ["Si", 0.1667, 0.1667, 0.1693], ["Si", 0.3333, 0.5, 0.1693], ["Si", 0.5, 0.8333, 0.1693], ["Si", 0.5, 0.3333, 0.1693], ["Si", 0.6667, 0.6667, 0.1693], ["Si", 0.8333, 0.0, 0.1693], ["Si", 0.6667, 0.1667, 0.1693], ["Si", 0.8333, 0.5, 0.1693], ["Si", 0.0, 0.8333, 0.1693], ["Si", 0.0, 0.3333, 0.1693], ["C", 1.0, 0.5, 0.1833], ["C", 0.1667, 0.8333, 0.1833], ["C", 0.0, 0.0, 0.1833], ["C", 0.1667, 0.3333, 0.1833], ["C", 0.3333, 0.6667, 0.1833], ["C", 0.3333, 0.1667, 0.1833], ["C", 0.5, 0.5, 0.1833], ["C", 0.6667, 0.8333, 0.1833], ["C", 0.5, 1.0, 0.1833], ["C", 0.6667, 0.3333, 0.1833], ["C", 0.8333, 0.6667, 0.1833], ["C", 0.8333, 0.1667, 0.1833], ["Si", 1.0, 0.5, 0.2257], ["Si", 0.1667, 0.8333, 0.2257], ["Si", 0.0, 0.0, 0.2257], ["Si", 0.1667, 0.3333, 0.2257], ["Si", 0.3333, 0.6667, 0.2257], ["Si", 0.3333, 0.1667, 0.2257], ["Si", 0.5, 0.5, 0.2257], ["Si", 0.6667, 0.8333, 0.2257], ["Si", 0.5, 1.0, 0.2257], ["Si", 0.6667, 0.3333, 0.2257], ["Si", 0.8333, 0.6667, 0.2257], ["Si", 0.8333, 0.1667, 0.2257], ["C", 0.1667, 0.6667, 0.2399], ["C", 0.3333, 0.0, 0.2399], ["C", 0.1667, 0.1667, 0.2399], ["C", 0.3333, 0.5, 0.2399], ["C", 0.5, 0.8333, 0.2399], ["C", 0.5, 0.3333, 0.2399], ["C", 0.6667, 0.6667, 0.2399], ["C", 0.8333, 0.0, 0.2399], ["C", 0.6667, 0.1667, 0.2399], ["C", 0.8333, 0.5, 0.2399], ["C", 0.0, 0.8333, 0.2399], ["C", 0.0, 0.3333, 0.2399], ["H", 0.1667, 0.6667, 0.2639], ["H", 0.3333, 0.0, 0.2639], ["H", 0.1667, 0.1667, 0.2639], ["H", 0.3333, 0.5, 0.2639], ["H", 0.5, 0.8333, 0.2639], ["H", 0.5, 0.3333, 0.2639], ["H", 0.6667, 0.6667, 0.2639], ["H", 0.8333, 0.0, 0.2639], ["H", 0.6667, 0.1667, 0.2639], ["H", 0.8333, 0.5, 0.2639], ["H", 0.0, 0.8333, 0.2639], ["H", 0.0, 0.3333, 0.2639], ["O", 0.7657, 0.84, 0.7522], ["O", 0.4874, 0.6844, 0.7452], ["O", 0.3391, 0.1844, 0.9639], ["Mg", 0.083, 0.3161, 0.779], ["O", 0.6302, 0.1529, 0.9133], ["O", 0.3455, 0.9986, 0.9122], ["Al", 0.3554, 0.8575, 0.8281], ["Mg", 0.0822, 0.2494, 0.8553], ["O", 0.5065, 0.9996, 0.649], ["Al", 0.632, 0.8703, 0.7278], ["Al", 0.5259, 0.164, 0.8279], ["O", 0.7865, 0.9971, 0.7025], ["Al", 0.9595, 0.25, 0.9352], ["O", 0.1937, 0.5047, 0.7538], ["O", 0.6276, 0.3793, 0.752], ["O", 0.8139, 0.4565, 0.7005], ["Al", 0.3249, 0.3258, 0.9463], ["O", 0.9276, 0.3809, 0.9173], ["O", 0.3502, 0.0025, 0.6922], ["O", 0.9883, 0.9769, 0.9622], ["Al", 0.6358, 0.0073, 0.7904], ["O", 0.0311, 0.7925, 0.9123], ["O", 0.9099, 0.8814, 0.8071], ["Al", 0.4652, 0.3123, 0.7736], ["O", 0.6512, 0.1595, 0.6939], ["O", 0.1887, 0.1557, 0.6961], ["O", 0.2394, 0.7002, 0.9141], ["O", 0.9506, 0.0475, 0.8624], ["O", 0.4822, 0.4832, 0.9623], ["Al", 0.6386, 0.6548, 0.7554], ["O", 0.1707, 0.8429, 0.9635], ["Mg", 0.1018, 0.5324, 0.892], ["O", 0.9893, 0.5144, 0.9653], ["O", 0.3347, 0.3542, 0.7579], ["O", 0.2038, 0.755, 0.8002], ["Al", 0.8195, 0.3203, 0.6767], ["Mg", 0.6263, 0.5937, 0.9278], ["Mg", 0.173, 0.4976, 0.6751], ["O", 0.3113, 0.4573, 0.6996], ["O", 0.4902, 0.3099, 0.6951], ["O", 0.6636, 0.8431, 0.6517], ["Al", 0.4916, 0.0047, 0.8934], ["O", 0.0568, 0.3474, 0.8214], ["Al", 0.6652, 0.0002, 0.6745], ["Al", 0.6712, 0.0173, 0.9406], ["O", 0.1914, 0.8457, 0.6508], ["O", 0.6682, 0.8638, 0.962], ["O", 0.4874, 0.8491, 0.8027], ["Al", 0.8368, 0.4742, 0.9442], ["O", 0.3193, 0.8674, 0.7496], ["Mg", 0.658, 0.6644, 0.6727], ["O", 0.1738, 0.3268, 0.6515], ["Al", 0.3599, 0.8526, 0.6725], ["O", 0.675, 0.3421, 0.9639], ["Al", 0.5628, 0.5001, 0.8261], ["Al", 0.3393, 0.3294, 0.6777], ["O", 0.7264, 0.5747, 0.8469], ["Al", 0.8099, 0.9415, 0.8897], ["Mg", 0.8567, 0.1463, 0.7347], ["Al", 0.9429, 0.9373, 0.7705], ["Mg", 0.4757, 0.0419, 0.7311], ["O", 0.4875, 0.488, 0.6521], ["Al", 0.3427, 0.4993, 0.737], ["O", 0.3488, 0.0178, 0.8142], ["Al", 0.2023, 0.836, 0.9253], ["O", 0.3555, 0.6689, 0.9639], ["Mg", 0.8712, 0.6676, 0.8844], ["O", 0.6641, 0.3077, 0.6499], ["Al", 0.1642, 0.9888, 0.6765], ["Mg", 0.0032, 0.1486, 0.6781], ["Mg", 0.7673, 0.3575, 0.7735], ["Mg", 0.7539, 0.3282, 0.8927], ["Al", 0.3556, 0.4438, 0.8868], ["O", 0.8282, 0.1727, 0.9645], ["O", 0.0143, 0.1241, 0.7578], ["O", 0.0274, 0.0072, 0.6512], ["Mg", 0.8402, 0.2564, 0.8211], ["O", 0.4345, 0.5021, 0.8507], ["O", 0.4583, 0.612, 0.9058], ["O", 0.5407, 0.8855, 0.9119], ["O", 0.5005, 0.3146, 0.8141], ["Mg", 0.4841, 0.7112, 0.8608], ["O", 0.9775, 0.3168, 0.699], ["Al", 0.9303, 0.8251, 0.9393], ["O", 0.3206, 0.6832, 0.6523], ["O", 0.9155, 0.3308, 0.7554], ["Mg", 0.4854, 0.1584, 0.9407], ["O", 0.4932, 0.0115, 0.8544], ["O", 0.8892, 0.4659, 0.8063], ["O", 0.7513, 0.4999, 0.9122], ["O", 0.585, 0.5601, 0.7886], ["O", 0.1505, 0.3138, 0.9591], ["O", 0.1694, 0.3871, 0.8869], ["O", 0.3447, 0.1676, 0.65], ["O", 0.3724, 0.1288, 0.7596], ["Mg", 0.1031, 0.5772, 0.8257], ["Mg", 0.1371, 0.8007, 0.7289], ["Al", 0.037, 0.4549, 0.7287], ["O", 0.6916, 0.8501, 0.8586], ["Al", 0.5031, 0.1722, 0.6733], ["O", 0.1122, 0.6167, 0.7075], ["O", 0.7952, 0.791, 0.9107], ["O", 0.0978, 0.9205, 0.7603], ["O", 0.3796, 0.3274, 0.9101], ["O", 0.831, 0.6602, 0.9621], ["Al", 0.8337, 0.9448, 0.8319], ["Al", 0.2596, 0.9429, 0.7797], ["Al", 0.4019, 0.7166, 0.9271], ["O", 0.9668, 0.5547, 0.8635], ["O", 0.8429, 0.0795, 0.916], ["O", 0.5239, 0.0181, 0.9642], ["O", 0.7959, 0.0597, 0.8102], ["O", 0.0422, 0.8388, 0.6977], ["O", 0.6435, 0.0142, 0.7506], ["O", 0.6512, 0.5999, 0.7169], ["Al", 0.8159, 0.4819, 0.8392], ["O", 0.7056, 0.2943, 0.8501], ["O", 0.5073, 0.8666, 0.6976], ["Mg", 0.3374, 0.7223, 0.772], ["O", 0.9822, 0.4807, 0.652], ["Al", 0.6492, 0.4332, 0.7145], ["Mg", 0.9641, 0.6451, 0.6796], ["Mg", 0.2033, 0.1402, 0.7407], ["O", 0.822, 0.1589, 0.6517], ["O", 0.297, 0.6996, 0.8507], ["O", 0.6433, 0.175, 0.7973], ["O", 0.8213, 0.6588, 0.6519]]}, "definitions": "The barrier for holes is the channel's valence edge less the insulator's, and that for electrons is the insulator's conduction edge less the channel's. By our own rule, the glass's valence edge passes over one filled level for every 20 anions, which in oxides usually puts it 0.2 to 0.7 eV under the highest, and with nitrogen can put it further. Its conduction edge passes over up to as many empty levels that are spread over fewer than ten atoms.", "run_times": ["r²SCAN and HSE06 on the channel's crystal (8 atoms): 8 s on 16 vCPUs (Intel Xeon).", "melt, quench and vibrations of the glass with PET-MAD, 6 runs (131 atoms): 1,795 to 3,274 s each on 4 vCPUs (AMD EPYC, Intel Xeon).", "r²SCAN relaxation of the glass in the DFT code, 6 runs (131 atoms): 74 to 202 s each on 16 vCPUs (AMD EPYC, Intel Xeon).", "levels of the glass in the DFT code, once with HSE06 and twice with dielectric-dependent PBE0, 6 runs (131 atoms): 227 to 406 s each on 16 vCPUs (AMD EPYC).", "melt and quench of the insulator on the channel with PET-MAD, 10 runs (295 atoms): 1,283 to 3,358 s each on 16 vCPUs (AMD EPYC).", "r²SCAN relaxation of the stack in the DFT code, 10 runs (391 atoms): 166 to 356 s each on 16 vCPUs (Intel Xeon)."]}